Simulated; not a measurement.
{"formula": "NpSi", "space_group": "Cmcm", "property": "a calculation that gave no result", "of": {"calculation": "a slab", "settings": {"faces": 3, "most_electrons": 2100, "hybrid_electrons": 1200, "states": true, "thickness": 12, "hybrid": false}, "face": "(1 0 0)"}, "method": {"name": "a slab, for the crystal as relaxed in r²SCAN", "program": "dft"}, "notes": ["The remaining notes are on the crystal's structure and ground state.", "A partly filled 5f shell has several states in r²SCAN, and a calculation can end in one that is up to 0.1 eV per atom above the lowest, with another gap and another ranking of the magnetic orders. In our tests, r²SCAN's volumes for metals with moments on uranium, plutonium or americium ran from 6% too small to 15% too large.", "The ground state's moments on neptunium are the spins alone, without the orbital moments that spin–orbit coupling brings. The real moments on neptunium, and their order, may be quite different, and in many such metals they vanish.", "DFT can miss strong correlation in the 5f bands of neptunium, so the real states at the Fermi level may be quite different.", "r²SCAN can give a metal moments that are too large, or that the real one lacks, and can choose the wrong order."], "caution": "The crystal's structure or ground state is in some doubt; see the notes after the results.", "structure": {"cell": {"a": 4.414, "b": 12.751, "c": 6.387}, "sites": [["Np", "4c", 0, 0.0524, 0.25], ["Np", "4c", 0, 0.7753, 0.25], ["Si", "8f", 0, 0.4051, 0.0584]], "relaxed_in": "r²SCAN", "starting_structure": "a measured one from the Crystallography Open Database"}, "ground_state": {"method": "r²SCAN", "program": "dft", "energy_above_hull_meV_per_atom": 0, "magnetic_order": "antiferromagnetic"}, "notes_on_the_results": {"notes": ["The slab of (1 0 0) gave no values. A run needed more time or memory than it was given.", "The remaining notes are on the crystal's structure and ground state.", "Its volume ends 7% larger than in the measured structure from which it began, which is beyond the usual error.", "In its magnetic order, a distortion shifts atoms by up to 0.02 Å, which is averaged out in the structure that is given."]}, "run_times": {"this_calculation": ["The learned potential PET-OMat, first guess at the structure, which DFT may not use (16 atoms): 12 s on 4 vCPUs (Intel Xeon).", "The learned potential PET-OMat, screening and relaxations of candidate slabs, 3 runs (at most 96 atoms): from 35 s (1 face) to 5.4 min (13 faces) on 16 vCPUs (AMD EPYC), summing to 7.1 min.", "r²SCAN relaxation in a fixed cell, with its SCF unconverged (48 atoms, 20 k-points, spin-polarised, cell with vacuum, 3 steps): 4.0 min on one H100 GPU.", "r²SCAN relaxation in a fixed cell, with its SCF unconverged, 2 runs (spin-polarised, cell with vacuum): 44 min (32 atoms, 30 k-points, 5 steps) and 65 min (80 atoms, 9 k-points) on 16 vCPUs (Intel Xeon).", "r²SCAN relaxation in a fixed cell, 2 runs (spin-polarised, cell with vacuum): 1.9 h (32 atoms, 30 k-points, 8 steps) and 2.6 h (48 atoms, 20 k-points, 7 steps) on 32 vCPUs.", "r²SCAN relaxation in a fixed cell (32 atoms, 30 k-points, spin-polarised, cell with vacuum, 5 steps): 56 min on 16 vCPUs (Intel Xeon).", "r²SCAN single point, 2 runs (spin-polarised): 2.3 min (16 atoms, 630 k-points) and 55 min (48 atoms, 42 k-points, cell with vacuum) on one H100 GPU.", "r²SCAN single point, 3 runs (spin-polarised): from 9.6 min (16 atoms, 693 k-points) to 62 min (32 atoms, 63 k-points, cell with vacuum) on 32 vCPUs (Intel Xeon), summing to 1.9 h.", "r²SCAN relaxation in a fixed cell, unfinished (80 atoms, 9 k-points, spin-polarised, cell with vacuum): 5.0 h on 32 vCPUs (Intel Xeon).", "r²SCAN single point, with its SCF unconverged, 2 runs (32 atoms, 63 k-points, spin-polarised, cell with vacuum): 19 to 46 min each on 16 vCPUs.", "Together these used 427 vCPU-hours and 62 min of an H100."]}}